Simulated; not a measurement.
{"material": "amorphous La₀.₈Al₀.₂O₁.₅ on GaN", "family": "amorphous insulators on GaN and silicon carbide", "design": {"channel": "GaN", "host": "La", "guest": "Al", "share": 0.2, "nitrogen": 0}, "what": "one cell of amorphous La₀.₈Al₀.₂O₁.₅", "formula": "Al8La32O60", "method": "Quenched from the melt with the learned potential PET-MAD, which also gave the vibrations, and relaxed with its cell in r²SCAN (our DFT code). The gap with vibrations is from one snapshot, so its difference from the gap at rest is noisy. A gap is at Γ. It passes over one filled level for every 20 anions, and up to as many empty ones that are spread over fewer than ten atoms. The optical permittivity is from r²SCAN in VASP.", "check_against_measurements": {"summary": "Barriers for holes were compared with 18 photoemission values from three groups, mostly of simple oxides on GaN. A change of insulator within one group's values was 0.63 eV off, against 1.03 eV for predicting no change, but among the metal oxides alone it was hardly better than predicting no change. Barriers for electrons failed the same check (1.6 eV off, no better than no change), and oxynitrides, the interface's own dipole and the other properties are unchecked.", "properties": {"barrier for holes": {"bar": "missed, with an error in a change of 0.63 eV, where 0.5 was allowed and predicting no change gives 1.03", "least_change_taken_as_resolved": "0.65 eV"}}, "failed": {"barrier for electrons": "an error in a change of 1.63 eV, against a bar of 0.50 and 1.60 for predicting no change"}}, "known_limit": "Against 12 measured cases on GaN and SiC, ten of this method's conduction edges were within about 0.8 eV, as often high as low. MgO's was about 3 eV too low, and that of an oxide of Al and Ti 1.5 eV too high. So a change in the barrier for electrons between insulators was no better than predicting none.", "caveats": ["By our own rule, a cell is partly crystallised if its cations' strongest Bragg peak is over half a perfect crystal's. Glassy ones have 0.15 to 0.4 of it, and some lie between.", "The hybrid's gaps of these glasses can miss those of real films by about 2 eV either way. Silica's is 9.9 eV against a measured 8.9 (Afanas'ev and Stesmans, 2000), and MgO's barriers on GaN are 2.3 eV for holes and 0.1 for electrons, against a measured 1.2 and 2.8 (Supardan and colleagues, 2019)."], "quench_ps": 13.8, "partly_crystallised": false, "density_g_cm3": 5.671, "optical_permittivity_zz": 3.941, "gap_ev": {"r2scan": 3.878, "hse06": 4.892, "dielectric_dependent_pbe0": 5.67, "dielectric_dependent_pbe0_with_vibrations": 5.497}, "cations": {"Al": {"anions_around": 4.125, "median_bond_angstrom": 1.776}, "La": {"anions_around": 6.656, "median_bond_angstrom": 2.478}}, "largest_force_left_ev_angstrom": 0.046, "structure_from_learned_potential": {"lattice_angstrom": [[11.83, 0.0, 0.0], [0.0, 11.83, 0.0], [0.0, 0.0, 11.83]], "sites_fractional": [["Al", 0.9098, 0.1871, 0.4301], ["La", 0.447, 0.9343, 0.3417], ["Al", 0.122, 0.6441, 0.8589], ["La", 0.9571, 0.275, 0.1428], ["La", 0.24, 0.459, 0.104], ["O", 0.5628, 0.0856, 0.8082], ["O", 0.0097, 0.7923, 0.1068], ["La", 0.948, 0.1874, 0.6962], ["O", 0.6381, 0.5954, 0.9094], ["O", 0.9645, 0.2836, 0.3379], ["O", 0.5691, 0.3722, 0.2655], ["O", 0.2321, 0.7349, 0.7814], ["O", 0.3904, 0.7987, 0.2143], ["La", 0.6456, 0.1468, 0.4911], ["O", 0.468, 0.8034, 0.7094], ["O", 0.807, 0.3064, 0.7708], ["O", 0.0111, 0.7326, 0.7945], ["O", 0.9514, 0.0445, 0.1262], ["La", 0.0899, 0.9059, 0.7701], ["O", 0.7198, 0.1884, 0.1347], ["La", 0.735, 0.2204, 0.9369], ["O", 0.4475, 0.7666, 0.4601], ["Al", 0.0097, 0.9192, 0.186], ["O", 0.1139, 0.5216, 0.7711], ["La", 0.5588, 0.7892, 0.1112], ["O", 0.5459, 0.991, 0.1597], ["La", 0.7897, 0.4342, 0.5783], ["La", 0.4028, 0.6355, 0.8561], ["O", 0.6793, 0.9769, 0.58], ["O", 0.1972, 0.6568, 0.2155], ["O", 0.8047, 0.6024, 0.1366], ["O", 0.8329, 0.3784, 0.0226], ["O", 0.5006, 0.1438, 0.3548], ["La", 0.9515, 0.4306, 0.8682], ["O", 0.9974, 0.5948, 0.957], ["La", 0.6619, 0.49, 0.0731], ["La", 0.1913, 0.1833, 0.9279], ["La", 0.7485, 0.998, 0.2053], ["O", 0.2674, 0.9732, 0.6898], ["O", 0.4913, 0.5084, 0.4479], ["La", 0.5031, 0.2552, 0.7337], ["O", 0.2163, 0.6396, 0.4744], ["O", 0.1424, 0.2132, 0.7306], ["O", 0.0117, 0.1116, 0.5106], ["O", 0.8198, 0.2432, 0.5375], ["La", 0.7862, 0.7051, 0.316], ["La", 0.528, 0.1959, 0.1626], ["La", 0.2243, 0.1016, 0.5491], ["O", 0.5605, 0.3058, 0.9603], ["O", 0.1528, 0.9217, 0.2212], ["La", 0.978, 0.6521, 0.6165], ["O", 0.2344, 0.9833, 0.9333], ["O", 0.3475, 0.2696, 0.0706], ["La", 0.3631, 0.6303, 0.3297], ["O", 0.0684, 0.4244, 0.2034], ["O", 0.8334, 0.5549, 0.7463], ["O", 0.7248, 0.5286, 0.4076], ["O", 0.9831, 0.6317, 0.359], ["O", 0.0594, 0.8334, 0.5671], ["La", 0.8695, 0.7545, 0.9582], ["La", 0.6157, 0.7786, 0.5583], ["La", 0.7175, 0.9597, 0.7773], ["O", 0.4101, 0.1877, 0.5847], ["O", 0.1041, 0.3411, 0.9979], ["O", 0.729, 0.7691, 0.7803], ["O", 0.7767, 0.0279, 0.9556], ["Al", 0.7033, 0.6218, 0.778], ["La", 0.8847, 0.9343, 0.5073], ["La", 0.0965, 0.4439, 0.3985], ["La", 0.2371, 0.8113, 0.0781], ["O", 0.297, 0.4377, 0.2978], ["O", 0.2232, 0.6283, 0.973], ["O", 0.9751, 0.916, 0.9226], ["O", 0.5931, 0.352, 0.5788], ["O", 0.4251, 0.7971, 0.9646], ["O", 0.3433, 0.3013, 0.8419], ["O", 0.9902, 0.45, 0.5705], ["O", 0.9684, 0.1664, 0.919], ["O", 0.93, 0.8833, 0.3103], ["La", 0.4024, 0.3207, 0.413], ["Al", 0.9233, 0.0384, 0.978], ["Al", 0.5256, 0.4888, 0.5929], ["La", 0.0013, 0.6005, 0.1566], ["O", 0.8987, 0.0017, 0.7027], ["O", 0.7478, 0.8282, 0.1101], ["O", 0.4184, 0.4893, 0.9965], ["O", 0.2772, 0.9392, 0.4499], ["O", 0.2238, 0.316, 0.499], ["O", 0.65, 0.8579, 0.3492], ["La", 0.2242, 0.392, 0.683], ["Al", 0.5994, 0.4986, 0.3376], ["O", 0.6228, 0.5835, 0.6538], ["Al", 0.4188, 0.3457, 0.9646], ["La", 0.4025, 0.9479, 0.8314], ["La", 0.1172, 0.7865, 0.3701], ["La", 0.299, 0.7904, 0.5934], ["O", 0.5741, 0.6077, 0.2351], ["O", 0.8043, 0.0895, 0.3828], ["O", 0.4105, 0.4726, 0.6825], ["O", 0.8174, 0.7474, 0.5245]]}, "structure_after_r2scan": {"lattice_angstrom": [[11.56, -0.285, -0.158], [-0.285, 12.018, 0.144], [-0.158, 0.144, 11.857]], "sites_fractional": [["Al", 0.8933, 0.1934, 0.4288], ["La", 0.4775, 0.9284, 0.344], ["Al", 0.1293, 0.6523, 0.8668], ["La", 0.9219, 0.284, 0.1458], ["La", 0.2074, 0.4641, 0.0869], ["O", 0.565, 0.1009, 0.7815], ["O", 0.0399, 0.8201, 0.0635], ["La", 0.9734, 0.1809, 0.6989], ["O", 0.6205, 0.5905, 0.9157], ["O", 0.9409, 0.3015, 0.3404], ["O", 0.5813, 0.3662, 0.272], ["O", 0.2379, 0.7492, 0.794], ["O", 0.4123, 0.7896, 0.2206], ["La", 0.6065, 0.1481, 0.5436], ["O", 0.4663, 0.7944, 0.7168], ["O", 0.8519, 0.3122, 0.7694], ["O", 0.014, 0.7295, 0.7955], ["O", 0.9687, 0.0525, 0.0871], ["La", 0.0979, 0.9116, 0.7803], ["O", 0.747, 0.1735, 0.1076], ["La", 0.7005, 0.2443, 0.8963], ["O", 0.4511, 0.763, 0.4696], ["Al", 0.0364, 0.9357, 0.1512], ["O", 0.1356, 0.5238, 0.7931], ["La", 0.5838, 0.7799, 0.114], ["O", 0.5608, 0.9891, 0.1681], ["La", 0.7899, 0.4167, 0.6036], ["La", 0.4033, 0.6276, 0.8669], ["O", 0.6685, 0.9599, 0.5803], ["O", 0.1872, 0.6942, 0.2393], ["O", 0.785, 0.6471, 0.1333], ["O", 0.8076, 0.3927, 0.0125], ["O", 0.5159, 0.1259, 0.3687], ["La", 0.9606, 0.4376, 0.8806], ["O", 0.0146, 0.5984, 0.9721], ["La", 0.6484, 0.4881, 0.085], ["La", 0.1995, 0.1344, 0.0227], ["La", 0.7726, 0.9891, 0.1876], ["O", 0.2775, 0.986, 0.6872], ["O", 0.4805, 0.4676, 0.4629], ["La", 0.3968, 0.2379, 0.7358], ["O", 0.2173, 0.6254, 0.5029], ["O", 0.1835, 0.2408, 0.6826], ["O", 0.0066, 0.1207, 0.5007], ["O", 0.8072, 0.2314, 0.5433], ["La", 0.7752, 0.6818, 0.3416], ["La", 0.5675, 0.185, 0.1875], ["La", 0.2167, 0.1042, 0.5288], ["O", 0.5614, 0.3088, 0.0157], ["O", 0.1806, 0.9737, 0.1803], ["La", 0.9744, 0.6647, 0.6105], ["O", 0.2606, 0.9691, 0.9399], ["O", 0.3558, 0.2607, 0.1454], ["La", 0.363, 0.6315, 0.3407], ["O", 0.029, 0.4616, 0.1888], ["O", 0.8238, 0.5491, 0.7664], ["O", 0.7217, 0.5106, 0.4359], ["O", 0.9765, 0.6458, 0.3714], ["O", 0.0683, 0.8394, 0.5653], ["La", 0.8598, 0.7405, 0.939], ["La", 0.6128, 0.7631, 0.5849], ["La", 0.7331, 0.9564, 0.7837], ["O", 0.3986, 0.1929, 0.5483], ["O", 0.0813, 0.3075, 0.0238], ["O", 0.7223, 0.7545, 0.7729], ["O", 0.822, 0.1083, 0.8809], ["Al", 0.6896, 0.6078, 0.7851], ["La", 0.8686, 0.9461, 0.4975], ["La", 0.0743, 0.4569, 0.379], ["La", 0.2643, 0.8168, 0.0795], ["O", 0.2754, 0.4628, 0.2736], ["O", 0.2365, 0.6382, 0.9846], ["O", 0.9176, 0.9127, 0.8843], ["O", 0.5914, 0.3332, 0.6439], ["O", 0.4429, 0.7897, 0.9696], ["O", 0.339, 0.2397, 0.9197], ["O", 0.9926, 0.4641, 0.5749], ["O", 0.0619, 0.0953, 0.8701], ["O", 0.9571, 0.8901, 0.2721], ["La", 0.3684, 0.3104, 0.3561], ["Al", 0.9393, 0.0436, 0.9408], ["Al", 0.5134, 0.4551, 0.6134], ["La", 0.996, 0.6482, 0.1638], ["O", 0.9018, 0.9997, 0.6788], ["O", 0.73, 0.8737, 0.0215], ["O", 0.4, 0.4685, 0.0073], ["O", 0.2803, 0.9339, 0.4383], ["O", 0.2051, 0.3199, 0.4529], ["O", 0.6782, 0.845, 0.3135], ["La", 0.1954, 0.4351, 0.6319], ["Al", 0.594, 0.4801, 0.3602], ["O", 0.6015, 0.5683, 0.6665], ["Al", 0.4126, 0.324, 0.0188], ["La", 0.417, 0.9406, 0.8321], ["La", 0.1224, 0.8182, 0.3712], ["La", 0.2967, 0.7943, 0.5972], ["O", 0.5729, 0.5945, 0.2648], ["O", 0.807, 0.088, 0.3618], ["O", 0.3906, 0.4416, 0.6972], ["O", 0.8143, 0.7516, 0.5281]]}, "run_times": ["r²SCAN and HSE06 on the channel's crystal in our DFT code (4 atoms): 11 s on 16 vCPUs (Intel Xeon).", "melt, quench and vibrations of the glass with PET-MAD, 6 runs (100 atoms): 1,351 to 2,062 s each on 4 vCPUs (AMD EPYC).", "r²SCAN relaxation of the glass in our DFT code, 6 runs (100 atoms): 191 to 629 s each on 16 vCPUs (AMD EPYC, Intel Xeon).", "levels of the glass in our DFT code, once with HSE06 and twice with dielectric-dependent PBE0, 6 runs (100 atoms): 270 to 634 s each on 16 vCPUs (AMD EPYC, Intel Xeon).", "melt and quench of the insulator on the channel with PET-MAD, 10 runs (277 atoms): 953 to 3,309 s each on 16 vCPUs (AMD EPYC, Intel Xeon).", "r²SCAN relaxation of the stack in our DFT code, 10 runs (367 atoms): 498 to 1,137 s each on 16 vCPUs (AMD EPYC, Intel Xeon)."]}